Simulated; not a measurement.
{"formula": "Mg4Se3S", "space_group": "Pm-3m", "property": "Seebeck coefficient against doping and temperature", "of": {"carriers": "holes"}, "method": {"name": "Boltzmann equation at a constant relaxation time, on r²SCAN's bands with spin–orbit coupling", "program": "The DFT code and BoltzTraP2 26.3.1", "known_error": "In our only tests with gaps over 1 eV in r²SCAN, on three oxides and TiCoSb, whose gaps reach 2.2 eV, it fell short of all 14 measured coefficients, typically by a third."}, "notes": ["BoltzTraP2 interpolated the bands from 103 k-points that symmetry leaves distinct, and misses further points near the edges by about 1 meV.", "Each mass is that of one parabolic band with as many holes and the same conductivity or Seebeck coefficient.", "While one sign of carrier conducts, the coefficient depends on how the relaxation time changes with energy, and not on its length. The second set of values has scattering in proportion to the density of states, which in doped crystals missed measurements by more, nearly always falling short, and sometimes had the wrong sign.", "Doping only moves the Fermi level in the static crystal's bands, which is crude at 10²¹ per cm³. Phonon drag and polarons are left out, and whether the crystal can be so doped or so heated isn't calculated.", "The remaining notes are on the crystal's structure and ground state.", "The gap in r²SCAN is typically 20 to 30% too narrow, by our tests."], "caution": "Some of these results are doubtful; see the notes after them.", "structure": {"cell": {"a": 5.41}, "sites": [["Mg", "1a", 0, 0, 0], ["Mg", "3c", 0, 0.5, 0.5], ["Se", "3d", 0.5, 0, 0], ["S", "1b", 0.5, 0.5, 0.5]], "relaxed_in": "r²SCAN", "starting_structure": "a calculated one from the Alexandria database"}, "values": {"net_doping_per_cm3": [1e+18, 1e+19, 1e+20, 1e+21], "seebeck_coefficient_microvolt_per_K": {"300 K": [566, 370, 188, 71], "600 K": [680, 483, 290, 132], "900 K": [751, 553, 357, 183]}, "seebeck_coefficient_with_scattering_by_density_of_states_microvolt_per_K": {"300 K": [497, 302, 127, 36], "600 K": [602, 405, 216, 76], "900 K": [668, 470, 276, 114]}, "conductivity_over_relaxation_time_1e18_per_ohm_m_s": {"300 K": [0.028, 0.27, 2.7, 24], "600 K": [0.026, 0.26, 2.5, 24], "900 K": [0.025, 0.25, 2.4, 24]}, "fermi_level_below_the_valence_band_top_eV": {"300 K": [-0.1, -0.04, 0.03, 0.17], "600 K": [-0.27, -0.15, -0.02, 0.16], "900 K": [-0.46, -0.28, -0.1, 0.13]}, "conductivity_mass_in_electron_masses": {"300 K": [1.0, 1.0, 1.1, 1.2], "600 K": [1.1, 1.1, 1.1, 1.2], "900 K": [1.1, 1.1, 1.2, 1.2]}, "seebeck_mass_in_electron_masses": {"300 K": [1.8, 1.8, 1.9, 2.4], "600 K": [2.1, 2.1, 2.2, 2.6], "900 K": [2.4, 2.5, 2.5, 2.7]}, "highest_power_factor_over_relaxation_time_1e10_W_per_m_K2_s": {"300 K": 12, "600 K": 42, "900 K": 79}, "doping_at_that_power_factor_per_cm3": {"300 K": 8e+20, "600 K": 1e+21, "900 K": 1e+21}, "seebeck_coefficient_at_that_power_factor_microvolt_per_K": {"300 K": 77, "600 K": 132, "900 K": 183}, "with_a_coefficient_of_at_least_100_microvolt_per_K": {"highest_power_factor_over_relaxation_time_1e10_W_per_m_K2_s": {"300 K": 12}, "doping_at_that_power_factor_per_cm3": {"300 K": 5e+20}, "seebeck_coefficient_at_that_power_factor_microvolt_per_K": {"300 K": 101}}, "gap_of_these_bands_eV": 2.49}, "ground_state": {"method": "r²SCAN", "program": "dft", "energy_above_hull_meV_per_atom": 24, "magnetic_order": "none"}, "notes_on_the_results": {"notes": ["The bands have a gap of 2.49 eV, against a gap of 2.60 eV without spin–orbit coupling.", "Within 0.3 eV of their top, the valence bands have maxima at Γ (one valley, shared by 2 bands).", "The highest power factor is sought among the dopings of 10¹⁷ to 10²¹ per cm³ that give the coefficient the carriers' own sign, and leave the Fermi level within 0.5 eV of the gap. At 600 and 900 K it is still rising at one of those limits. At 300 K its coefficient is under 100 μV/K in size, so the carriers' own conduction of heat would leave a poor thermoelectric.", "The remaining notes are on the crystal's structure and ground state.", "Another structure of this formula, one from Alexandria in space group Pmn2_1, lies 16 meV per atom below the crystal."]}, "run_times": {"this_property": ["r²SCAN+SOC single point with band energies (8 atoms, 54 k-points, bands at 19 k-points): 11 s on 4 vCPUs (AMD EPYC).", "r²SCAN+SOC single point with band energies, 2 runs (8 atoms, 54 k-points): 9 s (bands at 39 k-points) and 10 s (bands at 69 k-points) on 16 vCPUs (AMD EPYC).", "BoltzTraP2, band interpolation and Boltzmann transport (8 atoms, 12 bands, 103 irreducible k-points): 5 s on 4 vCPUs (AMD EPYC).", "BoltzTraP2, band interpolation and search for valleys (8 atoms, 12 bands, 103 irreducible k-points): 3 s on 4 vCPUs (AMD EPYC).", "Together these used 6.3 vCPU-minutes."]}}